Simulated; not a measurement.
{"formula": "Pd3PtGe2", "space_group": "Ibam", "property": "band gap", "method": {"name": "HSE06, without phonons or spin–orbit coupling", "program": "dft", "known_error": "In our tests HSE06 closed several narrow gaps, of up to 0.3 eV, and an optical one of 0.75 eV. A zero can also be false where the real crystal has a lower symmetry."}, "values": {"band_gap_eV": 0.0, "band_gap_with_spin_orbit_eV": null}, "structure": {"cell": {"a": 5.43, "b": 12.794, "c": 5.423}, "sites": [["Pd", "4a", 0, 0, 0.25], ["Pd", "8j", 0.2426, 0.1833, 0], ["Pt", "4b", 0.5, 0, 0.25], ["Ge", "8j", 0.2469, 0.3708, 0]], "relaxed_in": "r²SCAN", "starting_structure": "a calculated one from the Alexandria database"}, "ground_state": {"method": "r²SCAN", "program": "dft", "energy_above_hull_meV_per_atom": 38, "band_gap_eV": 0.0, "band_gap_with_spin_orbit_eV": 0.0, "magnetic_order": "none"}, "notes_on_the_results": {"notes": ["HSE06 with spin–orbit coupling wasn't run, since so plain a metal would have no gap with it either."]}, "run_times": {"this_property": ["HSE06 single point with band energies (12 atoms, 75 k-points, bands at 11 k-points): 36 s on 16 vCPUs (AMD EPYC)."]}}